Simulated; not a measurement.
{"material": "amorphous SiO₂/largely crystalline HfO₂ with an oxide layer of 75% In and 25% Sr", "family": "dipole layers between amorphous silica and largely crystalline hafnia", "design": {"dopant": "In", "codopant": "Sr", "share": 25}, "added_cations_1e14_per_cm2": {"In": 5.44, "Sr": 1.81}, "method": "Learned potentials made this structure. NEP89 quenched the two films, and PET-MAD relaxed them, and then, with every mass set to 25 u, melted the middle of the stack at 5000 K, held it at 3200 K for 4.5 ps, cooled it to 1400 K in 9 ps and then to 100 K, and relaxed it. r²SCAN at 500 eV (PAW, Γ point, dipole correction) then relaxed it for up to 12 steps, towards 0.12 eV/Å. Atoms tagged 0 stayed where the potentials put them, and those tagged 2 moved as one body. The undoped stacks' and crystalline oxides' values were calculated beforehand in the DFT code, with the same PAW files. A threshold shift is the vacuum step of a blank, which is the same stack with a layer of HfO₂, less this stack's.", "check_against_measurements": "This method missed its check: for six elements, differences between mean shifts were 0.32 V off, where 0.25 was allowed and predicting no change gives 0.44. That supports a large change's direction, and not its size. The other quantities are unchecked. No measured shift was compared for In. Measured with Sr alone, in other stacks: the most negative of five caps of unknown dose (Kirsch et al., Applied Physics Letters, 2008), whose shifts were 0.25 to 0.6 V in size (Sivasubramani et al., VLSI Symposium 2007).", "limits": "There is no silicon channel, gate metal or fixed charge, and the layer was put at the interface by hand. The potentials have no explicit long-range electrostatics. PET-MAD's energies favour large dipoles more than r²SCAN's do, so it probably exaggerates differences between layers. The slab's free faces can set its gap. The melt's height is fixed by an assumed volume for each oxide, which the added thickness mostly repeats.", "note": "This is one small glass. Its step scatters from glass to glass by 0.6 to 1.2 V, depending on the layer, so only the mean of many is a prediction. A state's shares are as the DFT code divides it among the atoms, and another division would give other shares.", "zero_of_the_shifts": "The blank only adds HfO₂ to HfO₂, which should shift nothing, yet its vacuum step lies 0.26 ± 0.05 V from that of the stack with no layer, for an unknown cause. So the zero of these shifts is unsure by about that much, and those from the blank were mostly more negative than the measured ones.", "threshold_shift_of_all_cells_V": {"mean": -0.549, "standard_error": 0.076, "cells": 127, "mean_from_the_stack_with_no_layer": -0.278}, "r2SCAN": {"vacuum_step_hafnia_less_silica_eV": -2.346, "slab_gap_eV": 1.762, "highest_filled_state_shares": {"O": 0.95, "Si": 0.04, "Hf": 0.0, "In": 0.0, "Sr": 0.02}, "lowest_empty_state_shares": {"O": 0.55, "Si": 0.05, "Hf": 0.06, "In": 0.32, "Sr": 0.01}, "threshold_shift_V": 1.08, "largest_force_left_eV_per_angstrom": 0.057, "dopants": {"In": {"effective_coordination_number": 4.42, "oxygen_bond_angstrom": 2.096, "share_of_its_oxygens_on_Si": 0.8, "share_of_its_oxygens_on_Hf": 0.28}, "Sr": {"effective_coordination_number": 5.01, "oxygen_bond_angstrom": 2.47, "share_of_its_oxygens_on_Si": 1.0, "share_of_its_oxygens_on_Hf": 0.0}}, "Si_O_Si_bridges": 37, "oxygens_on_one_Si": 22, "O_O_bonds": 0}, "structure_from_the_learned_potentials": {"cell_angstrom": [10.5, 10.5, 29.0], "elements": "O O Si O O O O O O Si Si O Si Si Si O O O Si O O O Si O O O Si Si O O Si O O O Si O Si O O Si O O O O O Si O Si O Si Si O O Si Si Si O O O O O Si O O O O Si Si O O O O Hf O O Hf Hf O O Hf O O O Hf O O O O O O O O O Hf O O O Hf Hf O O Hf O Hf O O Hf O Hf O Hf O O O Hf O Hf Hf O O O O O Hf Hf O Hf Hf Hf Hf O O O O O O Hf O O O O Hf O O O In O O Sr O In In O In In O O O O O O Sr In", "tags": "0111101110000010111110111110000101101110001000100110001101101110110101012112212111112221121122221122211112222121211112222211211211111122112222221111111111111111111", "positions_angstrom": [[4.499, 5.243, 8.098], [2.764, 6.18, 9.934], [6.537, 2.395, 15.755], [9.401, 2.05, 12.668], [5.459, 6.067, 10.463], [5.368, 9.921, 7.928], [8.19, 10.377, 13.803], [9.758, 8.554, 12.552], [0.016, 5.785, 10.346], [0.792, 3.009, 8.749], [7.914, 2.068, 6.474], [8.447, 5.785, 8.608], [2.76, 0.124, 5.734], [0.438, 2.083, 5.964], [8.994, 6.359, 10.003], [2.792, 8.955, 5.321], [9.236, 5.207, 16.424], [9.177, 7.973, 10.058], [0.344, 5.448, 16.026], [5.958, 6.282, 15.143], [1.186, 8.082, 10.803], [0.823, 3.657, 5.579], [5.35, 5.021, 14.354], [5.914, 1.116, 9.948], [6.414, 7.478, 12.538], [7.901, 10.46, 10.982], [1.735, 9.839, 14.822], [3.788, 9.513, 8.122], [1.086, 4.467, 8.03], [6.609, 2.054, 5.469], [2.963, 7.455, 6.151], [5.703, 3.729, 15.313], [4.731, 3.863, 5.844], [7.879, 2.26, 14.848], [4.181, 5.375, 9.704], [4.02, 1.155, 5.316], [1.465, 6.497, 10.821], [3.665, 1.741, 11.822], [8.01, 5.791, 11.214], [8.201, 5.135, 7.151], [9.337, 1.757, 5.721], [6.716, 5.608, 6.582], [0.196, 10.314, 10.723], [8.079, 3.522, 7.178], [2.84, 0.066, 7.353], [6.01, 0.874, 8.344], [3.965, 3.997, 10.5], [5.057, 2.26, 6.002], [9.622, 5.495, 6.38], [9.318, 9.159, 13.977], [6.426, 0.53, 11.393], [3.342, 8.028, 7.628], [1.396, 0.926, 5.274], [5.08, 5.308, 6.569], [2.908, 2.888, 11.071], [8.087, 1.502, 13.415], [7.493, 1.018, 7.665], [2.197, 9.744, 16.371], [1.532, 6.05, 12.36], [1.676, 6.366, 6.168], [5.551, 1.152, 15.669], [6.435, 6.103, 11.773], [9.93, 2.997, 9.664], [4.261, 6.503, 5.771], [3.547, 9.543, 9.668], [0.772, 6.882, 15.446], [0.707, 5.04, 6.518], [10.234, 8.815, 11.001], [0.707, 1.94, 7.546], [2.484, 8.72, 13.903], [5.08, 1.998, 7.615], [6.042, 4.915, 12.867], [9.091, 4.722, 22.187], [5.545, 10.24, 20.074], [7.655, 7.685, 17.82], [3.839, 2.135, 23.293], [7.339, 2.136, 23.295], [2.482, 2.857, 16.197], [5.588, 6.084, 23.668], [2.063, 9.025, 18.323], [2.218, 10.218, 19.99], [5.683, 7.529, 19.492], [9.11, 7.535, 19.924], [9.154, 9.02, 18.529], [0.335, 8.859, 21.911], [9.092, 3.28, 23.717], [3.839, 8.858, 21.908], [5.604, 5.038, 20.09], [5.739, 2.32, 19.804], [3.843, 6.136, 21.709], [6.802, 1.758, 12.465], [2.094, 7.516, 19.852], [7.333, 8.857, 21.91], [9.084, 9.971, 22.194], [7.337, 6.138, 21.709], [9.084, 0.836, 23.667], [2.012, 4.956, 19.957], [0.456, 6.372, 19.52], [5.587, 9.974, 22.197], [7.343, 3.608, 21.901], [2.088, 3.277, 23.711], [0.229, 1.326, 19.553], [4.024, 2.48, 18.063], [5.535, 3.827, 18.458], [9.222, 4.974, 19.732], [0.339, 6.138, 21.708], [5.592, 4.724, 22.186], [5.588, 0.839, 23.674], [0.336, 7.381, 23.297], [9.044, 10.289, 20.123], [3.837, 7.382, 23.297], [8.786, 2.272, 19.502], [9.083, 8.526, 23.722], [3.903, 5.013, 18.11], [8.901, 3.767, 18.124], [3.737, 7.858, 17.988], [7.362, 6.444, 19.587], [0.337, 2.135, 23.291], [2.087, 6.082, 23.664], [3.841, 3.606, 21.899], [2.087, 0.836, 23.664], [0.335, 0.887, 21.708], [5.738, 8.857, 15.929], [7.23, 0.939, 19.649], [7.334, 7.382, 23.298], [0.996, 5.288, 17.558], [2.22, 3.644, 18.142], [2.087, 9.969, 22.192], [5.585, 8.954, 17.849], [3.85, 6.473, 19.533], [7.377, 10.174, 18.106], [7.17, 5.087, 18.062], [2.09, 2.215, 19.636], [8.404, 8.118, 14.803], [3.845, 0.887, 21.71], [2.087, 8.525, 23.72], [3.907, 1.099, 19.634], [0.216, 2.871, 18.067], [7.334, 0.888, 21.711], [0.339, 3.607, 21.897], [5.584, 8.529, 23.726], [2.091, 4.721, 22.186], [9.088, 6.084, 23.666], [5.59, 3.282, 23.712], [0.661, 4.397, 14.823], [2.321, 6.674, 14.118], [4.045, 10.394, 17.99], [3.703, 5.099, 14.282], [2.98, 10.037, 11.723], [1.988, 2.574, 9.743], [9.36, 1.317, 10.613], [2.233, 3.072, 14.171], [0.223, 10.403, 18.204], [6.272, 8.927, 13.943], [7.698, 6.61, 16.064], [2.363, 0.804, 14.382], [7.087, 2.698, 17.315], [0.107, 9.793, 14.716], [0.326, 7.879, 18.082], [5.529, 10.022, 12.3], [1.79, 3.407, 12.214], [10.08, 4.391, 12.449], [3.585, 1.063, 16.24]]}, "structure_after_r2SCAN": {"cell_angstrom": [10.5, 10.5, 29.0], "elements": "O O Si O O O O O O Si Si O Si Si Si O O O Si O O O Si O O O Si Si O O Si O O O Si O Si O O Si O O O O O Si O Si O Si Si O O Si Si Si O O O O O Si O O O O Si Si O O O O Hf O O Hf Hf O O Hf O O O Hf O O O O O O O O O Hf O O O Hf Hf O O Hf O Hf O O Hf O Hf O Hf O O O Hf O Hf Hf O O O O O Hf Hf O Hf Hf Hf Hf O O O O O O Hf O O O O Hf O O O In O O Sr O In In O In In O O O O O O Sr In", "tags": "0111101110000010111110111110000101101110001000100110001101101110110101012112212111112221121122221122211112222121211112222211211211111122112222221111111111111111111", "positions_angstrom": [[4.499, 5.243, 8.098], [2.83, 6.179, 9.958], [6.743, 2.398, 15.527], [9.555, 2.031, 12.443], [5.532, 6.039, 10.42], [5.368, 9.921, 7.928], [8.318, 10.44, 13.676], [9.878, 8.747, 12.264], [0.044, 5.871, 10.238], [0.792, 3.009, 8.749], [7.914, 2.068, 6.474], [8.447, 5.785, 8.608], [2.76, 0.124, 5.734], [0.438, 2.083, 5.964], [9.04, 6.456, 9.916], [2.792, 8.955, 5.321], [9.386, 5.233, 16.035], [9.202, 8.062, 9.832], [0.502, 5.448, 15.692], [5.984, 6.292, 15.073], [1.24, 8.171, 10.509], [0.823, 3.657, 5.579], [5.483, 5.022, 14.241], [5.868, 1.213, 9.927], [6.287, 7.513, 12.461], [7.878, 10.458, 10.838], [1.844, 9.784, 14.577], [3.788, 9.513, 8.122], [1.086, 4.467, 8.03], [6.609, 2.054, 5.469], [2.963, 7.455, 6.151], [5.869, 3.765, 15.27], [4.731, 3.863, 5.844], [8.089, 2.389, 14.624], [4.233, 5.393, 9.678], [4.02, 1.155, 5.316], [1.479, 6.593, 10.714], [3.495, 2.064, 12.073], [8.096, 5.965, 11.187], [8.201, 5.135, 7.151], [9.337, 1.757, 5.721], [6.716, 5.608, 6.582], [0.207, 10.409, 10.328], [8.079, 3.522, 7.178], [2.84, 0.066, 7.353], [6.01, 0.874, 8.344], [4.046, 3.966, 10.386], [5.057, 2.26, 6.002], [9.622, 5.495, 6.38], [9.427, 9.19, 13.729], [6.461, 0.596, 11.311], [3.342, 8.028, 7.628], [1.396, 0.926, 5.274], [5.08, 5.308, 6.569], [2.853, 3.061, 10.977], [8.257, 1.546, 13.236], [7.493, 1.018, 7.665], [2.417, 9.684, 16.076], [1.43, 6.286, 12.278], [1.676, 6.366, 6.168], [5.773, 1.158, 15.308], [6.51, 6.149, 11.709], [9.938, 3.079, 9.641], [4.261, 6.503, 5.771], [3.602, 9.559, 9.67], [0.98, 6.881, 15.183], [0.707, 5.04, 6.518], [10.305, 8.918, 10.692], [0.707, 1.94, 7.546], [2.629, 8.727, 13.623], [5.08, 1.998, 7.615], [6.289, 4.917, 12.812], [9.329, 4.773, 21.784], [5.795, 10.29, 19.65], [7.865, 7.728, 17.485], [4.077, 2.186, 22.89], [7.578, 2.187, 22.892], [2.721, 2.855, 15.821], [5.826, 6.135, 23.265], [2.272, 9.048, 18.008], [2.424, 10.292, 19.628], [5.913, 7.558, 19.172], [9.33, 7.584, 19.561], [9.377, 9.06, 18.153], [0.574, 8.909, 21.508], [9.33, 3.331, 23.314], [4.077, 8.908, 21.506], [5.811, 5.078, 19.685], [5.948, 2.385, 19.433], [4.081, 6.187, 21.306], [6.934, 1.818, 12.342], [2.303, 7.552, 19.514], [7.572, 8.907, 21.507], [9.322, 10.021, 21.792], [7.575, 6.189, 21.306], [9.323, 0.887, 23.264], [2.264, 5.005, 19.575], [0.675, 6.409, 19.147], [5.825, 10.025, 21.795], [7.582, 3.658, 21.498], [2.326, 3.328, 23.308], [0.472, 1.348, 19.157], [4.255, 2.53, 17.679], [5.74, 3.888, 18.043], [9.443, 5.013, 19.373], [0.578, 6.189, 21.305], [5.83, 4.775, 21.783], [5.826, 0.89, 23.271], [0.574, 7.432, 22.895], [9.278, 10.345, 19.725], [4.076, 7.433, 22.894], [9.057, 2.336, 19.173], [9.321, 8.577, 23.319], [4.096, 5.063, 17.7], [9.165, 3.798, 17.768], [3.963, 7.915, 17.694], [7.596, 6.478, 19.202], [0.576, 2.185, 22.888], [2.325, 6.133, 23.261], [4.08, 3.657, 21.496], [2.326, 0.886, 23.262], [0.573, 0.938, 21.305], [5.887, 8.913, 15.716], [7.475, 1.05, 19.222], [7.572, 7.432, 22.896], [1.095, 5.272, 17.253], [2.434, 3.66, 17.721], [2.325, 10.02, 21.79], [5.794, 9.028, 17.628], [4.054, 6.488, 19.155], [7.625, 10.233, 17.729], [7.414, 5.098, 17.689], [2.323, 2.273, 19.234], [8.501, 8.079, 14.434], [4.083, 0.938, 21.307], [2.325, 8.576, 23.317], [4.138, 1.183, 19.244], [0.441, 2.844, 17.656], [7.573, 0.938, 21.308], [0.578, 3.658, 21.494], [5.823, 8.58, 23.324], [2.329, 4.772, 21.783], [9.326, 6.135, 23.263], [5.828, 3.333, 23.309], [0.837, 4.345, 14.568], [2.55, 6.686, 13.879], [4.237, 10.46, 17.635], [3.862, 5.06, 14.009], [2.93, 10.237, 11.597], [2.03, 2.504, 9.68], [9.3, 1.336, 10.395], [2.416, 3.049, 13.775], [0.454, 10.43, 17.817], [6.349, 9.055, 13.76], [7.827, 6.63, 15.748], [2.384, 0.767, 14.138], [7.326, 2.617, 17.087], [0.216, 9.704, 14.554], [0.547, 7.905, 17.731], [5.506, 10.172, 12.226], [1.718, 3.752, 11.925], [10.045, 4.482, 12.344], [3.782, 1.038, 15.846]]}, "run_times": ["melt and quench of 2 cells with the learned potential PET-MAD, 64 runs (163 atoms): 2,027 to 4,912 s each on 4 vCPUs (AMD EPYC, Intel Xeon).", "r²SCAN relaxation, 127 runs (163 atoms): 136 to 1,043 s each on 16 vCPUs (AMD EPYC, Intel Xeon).", "HSE06 single point, 4 runs (163 atoms): 420 to 833 s each on 16 vCPUs (AMD EPYC, Intel Xeon)."]}